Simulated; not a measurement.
{"formula": "Nb2F5", "space_group": "Im-3m", "property": "band gap and magnetic moments under pressure", "method": {"name": "r²SCAN, from cells of slightly less and more volume with the shape and atoms relaxed, at 0 K", "program": "dft", "known_error": "In our tests of r²SCAN on nine mostly stiff crystals without moments, the gap's dE/d ln V was on average 1.0 eV from the measured one and its dE/dP 7 meV per GPa, though a soft crystal's error per GPa can be many times that, and those tests say nothing of a magnet's slopes."}, "notes": ["The remaining notes are on the crystal's structure and ground state.", "r²SCAN can choose the wrong magnetic order, or give one to a crystal that really has none."], "caution": "Some of these results are doubtful; see the notes after them.", "structure": {"cell": {"a": 8.202}, "sites": [["Nb", "12e", 0.2404, 0, 0], ["F", "6b", 0, 0.5, 0.5], ["F", "24h", 0, 0.2514, 0.2514]], "relaxed_in": "r²SCAN", "starting_structure": "a measured one from the Crystallography Open Database"}, "values": {"gap_slope_with_pressure_meV_per_GPa": -1.2, "gap_slope_with_log_volume_eV": 0.09, "least_direct_gap_slope_with_log_volume_eV": -1.77, "log_moment_slope_with_log_volume": -0.02, "hydrostatic_bulk_modulus_GPa": 74.7}, "ground_state": {"method": "r²SCAN", "program": "dft", "energy_above_hull_meV_per_atom": 0, "band_gap_eV": 0.32, "magnetic_order": "ferromagnetic", "kind_of_order_is_decided_in_this_method": false}, "notes_on_the_results": {"notes": ["With 1% less and more volume (steps of 0.01 in ln V), and the shape and atoms relaxed, in the same magnetic order, the pressure changes by +0.78 and −0.72 GPa, which is a bulk modulus of 74.7 GPa.", "The r²SCAN gap changes by −1 meV when squeezed and by +1 meV when stretched, so dE/d ln V is 0.09 eV and dE/dP is −1.2 meV per GPa.", "The least direct gap changes by +18 meV when squeezed and by −18 meV when stretched, so its dE/d ln V is −1.77 eV and its dE/dP is 23.6 meV per GPa.", "The integral of the spin density's size, which is 0.06 μB per atom, changes by +0.01% when squeezed and by −0.02% when stretched, so d ln m/d ln V is −0.02. The net moment doesn't change.", "A slope of under 1 eV in the volume is within the method's error, so even its sign is unsure.", "The remaining notes are on the crystal's structure and ground state.", "In r²SCAN, a gap as narrow as this crystal's is often half the real one, or less."]}, "run_times": {"this_property": ["r²SCAN relaxation in a fixed cell, 3 runs (21 atoms, 6×6×6 k-mesh, spin-polarised): from 8 s (1 step) to 20 s (4 steps) on 16 vCPUs (AMD EPYC), summing to 45 s.", "r²SCAN single point with band energies, 3 runs (21 atoms, 6×6×6 k-mesh, bands at 9 k-points, spin-polarised): 8 to 9 s each on 16 vCPUs (AMD EPYC), summing to 26 s.", "Together these used 19 vCPU-minutes."]}}